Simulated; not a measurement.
{"formula": "C2H14Mn2N2O10P2", "space_group": "P1", "property": "magnetocrystalline anisotropy and orbital moments", "method": {"name": "r²SCAN with spin–orbit coupling, in the projected form, by second variation, without the spins' canting", "program": "dft", "known_error": "On insulators with first-row d³ or high-spin d⁵ ions in our tests, it missed the measured anisotropy by up to 0.35 meV per magnetic atom. On eight of those in the DFT code, second variation missed by up to 0.13 meV, which was half of that crystal's measured value, and gave the wrong sign for one with a tiny anisotropy. r²SCAN has no unique form for spins that can tilt. On 60 random magnets with small cells, in the DFT code but with older PAW data and coarser k-meshes, the spin–orbit part in its multicollinear form, which we trust less, differed from the projected form's by a median of 21%, and had the other sign for 6."}, "notes": ["The anisotropy is for 0 K, and includes the dipolar energy.", "The remaining notes are on the crystal's structure and ground state.", "In our tests on oxides of divalent Mn or Ni, the gap in r²SCAN with a U was mostly too narrow, by up to 1.8 eV.", "r²SCAN+U+rVV10 can choose the wrong magnetic order, or give one to a crystal that really has none."], "values": {"anisotropy_constant_MJ_per_m3": 0.025, "anisotropy_energy_meV_per_magnetic_atom": 0.021, "easy_axis": "[−0.02 −0.34 1]", "hard_axis": "[−0.19 1 0]", "direction_is_clear_of_the_known_error": false}, "structure": {"cell": {"a": 4.886, "b": 5.759, "c": 9.879, "alpha": 77.82, "beta": 87.87, "gamma": 85.13}, "sites": [["N", "1a", 0, 0, 0], ["N", "1a", 0.4366, 0.487, 0.9043], ["H", "1a", 0.06, 0.4513, 0.281], ["H", "1a", 0.1515, 0.0295, 0.0651], ["H", "1a", 0.2885, 0.4648, 0.8372], ["H", "1a", 0.4391, 0.0925, 0.6361], ["H", "1a", 0.4407, 0.3413, 0.9892], ["H", "1a", 0.453, 0.6863, 0.0588], ["H", "1a", 0.4763, 0.8533, 0.8857], ["H", "1a", 0.5528, 0.8353, 0.6187], ["H", "1a", 0.6279, 0.4757, 0.8531], ["H", "1a", 0.8102, 1.0078, 0.0505], ["H", "1a", 0.9563, 0.7199, 0.2761], ["H", "1a", 0.9631, 0.6326, 0.0238], ["H", "1a", 0.9907, 0.1434, 0.9136], ["H", "1a", 0.9896, 0.7927, 0.8489], ["Mn", "1a", 0.0677, 0.9798, 0.4753], ["Mn", "1a", 0.5675, 0.4937, 0.4297], ["C", "1a", 0.0657, 0.7725, 0.9536], ["C", "1a", 0.3742, 0.7113, 0.9543], ["P", "1a", 0.5118, 0.0617, 0.2702], ["P", "1a", 0.9946, 0.4323, 0.634], ["O", "1a", 0.3051, 0.4273, 0.6077], ["O", "1a", 0.3602, 0.2651, 0.3323], ["O", "1a", 0.3764, 0.8314, 0.3441], ["O", "1a", 0.3859, 0.9317, 0.6387], ["O", "1a", 0.4677, 0.1018, 0.1133], ["O", "1a", 0.8192, 0.0399, 0.2979], ["O", "1a", 0.8501, 0.6786, 0.566], ["O", "1a", 0.866, 0.2495, 0.5646], ["O", "1a", 0.8974, 0.5665, 0.2661], ["O", "1a", 0.9373, 0.3821, 0.7911]], "relaxed_in": "r²SCAN+U+rVV10 (U = 1.7 eV on Mn)", "starting_structure": "a measured one from the Crystallography Open Database"}, "ground_state": {"method": "r²SCAN+U+rVV10", "program": "dft", "energy_above_hull_meV_per_atom": 42, "magnetic_order": "ferrimagnetic", "kind_of_order_is_decided_in_this_method": false}, "notes_on_the_results": {"notes": ["In the calculated order, spins are opposed in all of the Mn1–Mn2 pairs at 3.64 Å and in all at 3.94 Å. An element's sites are numbered as they come in the structure. The real crystal's pattern can be another.", "Spin–orbit coupling is added to the collinear state by second variation. In r²SCAN the spin moments within atomic spheres are Mn1 4.18, Mn2 −4.19 μB. This calculation leaves out the U, so its moments and gap differ from the ground state's. Without spin–orbit coupling, and on a rough k-mesh, the gap is about 3.5 eV.", "The easiest direction comes out as [−0.02 −0.34 1]. Spins along [1 0.07 −0.01] cost 0.0208 meV per magnetic atom more, and along [−0.19 1 0], the hardest, 0.0695. The barrier between the first two is K = 0.0247 MJ/m³. K is less than semilocal functionals usually miss by in an insulator, so which direction is easier isn't settled.", "In meV per magnetic atom, the energy along [1 0.07 −0.01] less that along [−0.02 −0.34 1] is made of −0.0024 from spin–orbit coupling in second variation and +0.0233 from the dipolar fields between the atoms (without a sample's shape). Half the change in each element's spin–orbit energy is N +0.0000, H +0.0000, Mn +0.0025, C +0.0000, P −0.0018, O −0.0029. That splits what two elements cause together equally between them, and would add up to the first part if second order were exact.", "Orbital moments projected on orthogonalised (Löwdin) atomic orbitals are all under 0.002 μB.", "The dipolar part is summed over the spin density of the run without spin–orbit coupling. It leaves out each atom's field on itself, taking an atom to be all the points that lie nearest to it. With touching spheres as the atoms, it would be +0.0214 meV per magnetic atom, in place of +0.0233.", "In its projected form, r²SCAN sees the spin density only along the direction that is being tested, so a tilt of the spins away from that direction has no exchange field. Symmetry lets the spins cant when they lie along some of these directions. The projected form leaves out the energy of that canting, which can exceed the whole anisotropy, and reverse its sign. Second variation in the multicollinear form, which includes canting but can also give an ion a false anisotropy, above all one of spin ½, would make the whole energy along [1 0.07 −0.01] less that along [−0.02 −0.34 1] +0.0224 meV per magnetic atom, in place of +0.0208.", "The finest k-mesh has 320 points, with a smearing of 0.05 eV. The directions are compared by their free energies at that smearing. The PAW data and the cutoff, of 594 eV, are the defaults of the DFT code.", "The remaining notes are on the crystal's structure and ground state.", "Its opposed Mn moments are equal, as in an antiferromagnet, and it counts as ferrimagnetic only because no symmetry relates their sites."]}, "run_times": {"this_property": ["r²SCAN single point (32 atoms, 40 k-points, spin-polarised): 45 s on 8 vCPUs (Intel Xeon).", "NumPy and SciPy, dipolar sum over the spin density: 24 s on 8 vCPUs (Intel Xeon).", "r²SCAN single point with force-theorem magnetic anisotropy, continued from the converged state, 3 runs (32 atoms, 40 k-points, spin-polarised): from 2.0 min to 8.3 min (320-point k-mesh for the non-self-consistent bands) on 8 vCPUs (Intel Xeon), summing to 18 min.", "Together these used 2.5 vCPU-hours."]}}